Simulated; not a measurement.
{"formula": "BaTe", "space_group": "Fm-3m", "property": "point defect", "of": {"defect": "O on Te's site"}, "method": {"name": "HSE06 supercell at one k-point, with the atoms held where r²SCAN+rVV10 left them after a search in PBEsol, and corrected for its size", "program": "VASP 6.6.1, with our DFT code for the band gap and the permittivities, and pydefect 0.10.1 for the correction", "known_error": "This sort of defect wasn't checked systematically, but donors' levels deeper than 0.1 eV were 0.3 eV from measured ones on average, and anion vacancies' 0.5 eV."}, "notes": ["Charges from +2 to −2 were calculated, in a supercell of 54 atoms whose images lie 14.9 Å apart. There, at one mean-value k-point, away from Γ, VASP relaxed 18 defect structures with PBEsol, and then, with r²SCAN+rVV10, the best at each charge that the defect held. A relaxation stops, often at its first step in the second functional, once it is predicted to gain under 4 meV more in the first or 8 meV in the second, and that gain is counted. One that runs out of steps may have up to 50 meV left. The size correction (after Kumagai and Oba) uses a static permittivity of 11.1.", "The remaining notes are on the crystal's structure and ground state.", "The gap in r²SCAN+rVV10 is typically 20 to 30% too narrow, by our tests.", "With spin–orbit coupling a gap in r²SCAN+rVV10 is usually too narrow, so it needn't be nearer the real one than the gap without."], "caution": "Some of these results are doubtful; see the notes after them.", "values": {"host_band_gap_eV": 2.3, "stable_charges": [2, 0], "transition_levels": [{"charges": "+2/0", "above_valence_band_eV": 0.23, "below_conduction_band_eV": 2.07}]}, "structure": {"cell": {"a": 7.016}, "sites": [["Ba", "4a", 0, 0, 0], ["Te", "4b", 0.5, 0.5, 0.5]], "relaxed_in": "r²SCAN+rVV10", "starting_structure": "a measured one from the Crystallography Open Database"}, "ground_state": {"method": "r²SCAN+rVV10", "program": "our DFT code", "energy_above_hull_meV_per_atom": 0, "magnetic_order": "none"}, "notes_on_the_results": {"notes": ["VASP then ran HSE06 on three of the defect's structures and on the perfect cell, with the atoms held. Those are the states that were stable in r²SCAN or might become so, and the hybrid hasn't tested any other charge. The valence-band top is the perfect cell's highest level, moved by r²SCAN's step from its k-point to the true top, and the gap of 2.3 eV is HSE06's by our DFT code. These values leave out spin–orbit coupling, which narrows the ground state's gap by 0.26 eV.", "As the Fermi level rises through the gap, the defect's charge goes from +2 to 0. (+2/0) lies 0.23 eV above the valence-band top and 2.07 eV below the conduction-band bottom. It takes more than one electron at once (negative U), and there the charge +1 lies 0.97 eV higher. No negative state was found to be stable in the gap.", "Counting from the valence-band top, the study from r²SCAN+rVV10's energies, in the same gap, has (+2/0) at 0.08 eV.", "At a charge of 0, it has 3 Ba at 2.52 Å, where Te had 6 Ba at 3.51 Å (of which 3 Ba are now 4.42 Å away), and lies 1.1 Å off the site. At a charge of +2, it has 1 Te at 2.00 Å and 2 Ba at 2.57 Å, where Te had 6 Ba at 3.51 Å (of which 4 Ba are now 4.67 to 6.23 Å away), and lies 3.0 Å off the site.", "That near the valence-band top, and at so high a charge, (+2/0) may not lie in the gap at all, given the error of the correction for the cell's size.", "At a charge of +2 it has moved so far that it is really an interstitial beside a vacancy. An electron that might trap itself beside it wasn't sought. Only the nearest neighbours are listed, so longer bonds may be left out."]}, "run_times": {"this_property": ["Our DFT code, r²SCAN single point, 2 runs (2 atoms): 5 s (5×5×5 k-mesh) and 5 s (432 k-points) on 4 vCPUs (AMD EPYC).", "Our DFT code, r²SCAN single point with band energies, 4 runs (2 atoms): from 3 s (5×5×5 k-mesh, bands at 12 k-points) to 5 s (6×6×6 k-mesh, bands at 4 k-points) on 4 vCPUs, summing to 16 s.", "Our DFT code, HSE06 single point with band energies (2 atoms, 5×5×5 k-mesh, bands at 1 k-point): 9 s on 16 vCPUs (AMD EPYC).", "Our DFT code, r²SCAN DFPT Γ-point phonons, permittivity and Born charges with their ground state (2 atoms, 6×6×6 k-mesh, further k-points of its own for the field's response): 11 s on 4 vCPUs (Intel Xeon 6975P-C).", "pydefect, finite-size charge corrections, 20 runs: 2 to 5 s each on 4 vCPUs, summing to 61 s.", "Its runs, timed or not, include those on the perfect crystal, and the semilocal search for the defect's structures."]}}